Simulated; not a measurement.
{"formula": "RbBaSbSe4", "space_group": "P2_1/m", "property": "orbital make-up of the electronic states", "method": {"name": "r²SCAN+rVV10, with Löwdin's projections of the states", "program": "our DFT code", "known_error": "In our tests on 61 crystals, our DFT code and VASP agreed within 0.05 eV on a centre and 1 point on a share nine times in ten, but another choice of orbitals often changes a share by 10 to 60% of itself, and typically moves a centre by 0.1 eV, or by 0.3 for an early metal's d and 0.7 for a metal's p."}, "notes": ["Our DFT code projects the states on free atoms' orbitals, made orthogonal by Löwdin's method, and our own script averages over energy, so counts and shares are approximate.", "A shell's centre is the mean energy of the middle 80% of its filled states, over all its element's atoms, and its marks are the means around their 10% and 90% points. Its count includes its share of the bonds, so a formally empty shell has one too.", "Energies are from the valence-band top, and states are counted down to −17 eV. A shell may have gaps between its marks, so its centre is a mean and needn't be a level. Weight in a distant band can pull a mark far out, and the centre too.", "The shares of the highest filled and the lowest empty state are means over any states that are degenerate with them. Those within 0.3 eV can differ, since a flatter band nearby can outweigh that state.", "The rest of the states lies in shells that aren't named, such as most elements' outer s, or in no orbital, as between the atoms. Most metals' empty p shells aren't projected on, so their neighbours' counts and shares take in part of that weight.", "The empty d shell of Ba is projected on for the shares, and not for the counts.", "The d shell of Ba is wide enough to take in part of the neighbours' states, so its weight in the filled states can be too high.", "These states are calculated without spin–orbit coupling, which would split Ba 5p, Rb 4p, Sb 5p and Se 4p.", "The remaining notes are on the crystal's structure and ground state.", "The gap in r²SCAN+rVV10 is typically 20 to 30% too narrow, by our tests."], "values": {"filled_shells": {"Rb 4p": {"electrons_per_atom": 6.0, "centre_eV": -10.42, "lower_mark_eV": -10.5, "upper_mark_eV": -10.4}, "Ba 5p": {"electrons_per_atom": 6.0, "centre_eV": -12.27, "lower_mark_eV": -12.9, "upper_mark_eV": -11.6}, "Sb 5s": {"electrons_per_atom": 1.4, "centre_eV": -10.29, "lower_mark_eV": -13.8, "upper_mark_eV": -7.8}, "Sb 5p": {"electrons_per_atom": 2.7, "centre_eV": null, "lower_mark_eV": null, "upper_mark_eV": -3.3}, "Se 4p": {"electrons_per_atom": 4.8, "centre_eV": -1.55, "lower_mark_eV": -4.2, "upper_mark_eV": -0.5}}, "shares_within_0.3_eV_of_the_valence_band_top_percent": {"Se 4p": 93, "Ba 5d": 3, "Sb 5p": 1, "the rest": 3}, "shares_within_0.3_eV_of_the_conduction_band_bottom_percent": {"Se 4p": 60, "Sb 5s": 26, "Ba 5d": 3, "Sb 5p": 1, "the rest": 11}, "shares_of_the_highest_filled_state_percent": {"Se 4p": 95, "Ba 5d": 2, "the rest": 3}, "shares_of_the_lowest_empty_state_percent": {"Se 4p": 57, "Sb 5s": 21, "Ba 5d": 1, "Sb 5p": 1, "the rest": 20}}, "structure": {"cell": {"a": 7.442, "b": 7.286, "c": 9.354, "beta": 107.61}, "sites": [["Rb", "2e", 0.2286, 0.25, 0.4323], ["Ba", "2e", 0.2639, 0.25, 0.9448], ["Sb", "2e", 0.7045, 0.25, 0.7999], ["Se", "2e", 0.8877, 0.25, 0.0715], ["Se", "2e", 0.9057, 0.25, 0.6335], ["Se", "4f", 0.4878, 0.5161, 0.7531]], "relaxed_in": "r²SCAN+rVV10", "starting_structure": "a calculated one from the Alexandria database"}, "ground_state": {"method": "r²SCAN+rVV10", "program": "our DFT code", "energy_above_hull_meV_per_atom": 13, "magnetic_order": "none"}, "notes_on_the_results": {"notes": ["Part of Sb 5p lies far down, among the s bands, which pull its lower mark down to −12.3 eV, and can pull its centre too, which comes out at −5.20 eV, so neither is given as a value.", "The highest energy at which Rb 4p holds most of the states is −10.30 eV, and the next band begins 2.15 eV above that. The highest energy at which Ba 5p holds most of the states is −12.20 eV, with no empty range between that and the next filled states."]}, "run_times": {"this_property": ["Our DFT code, r²SCAN+rVV10 single point with density of states, 2 runs (14 atoms, 48 k-points, 448-point k-mesh for the density of states): 74 to 95 s each on 16 vCPUs.", "Of these, the runs added for the analysis of the shells (methods run: r²SCAN+rVV10) used 20 vCPU-minutes.", "Of these, the runs added for the analysis of the band edges (methods run: r²SCAN+rVV10) used 25 vCPU-minutes.", "A calculation may also rest on runs that weren't added for it."]}}